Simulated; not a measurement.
{"series": "Permittivity and gap: perovskite ATiO₃ with 3 Nd for A and 3 Al for Ti in 8 formula units, with its cations in a quasi-random order, stress-free", "what_changes": "A", "about": "These values are gathered from the members' own records, and the series may have further members that aren't given here. A pair of members is compared in the methods that have both. The methods disagree on it if two put it in opposite orders, each by more than any stated margin, and it's otherwise too close to tell if one is within that margin. Signs are counted likewise. A percentage is null where the mean size is within the margin. Agreement between methods doesn't show that they're right.", "quantities": [{"quantity": "1000 over the mean static permittivity", "methods_and_checks": [{"for": ["Ba"], "about": "DFT in VASP at 0 K, in small ordered cells, from structures that the learned potential PET-MAD proposed. Each functional has its own relaxations. A ferroelectric cell's permittivity is that of one frozen domain. So a dopant or strain that makes it more polar can lower it here, and yet raise it at room temperature, by bringing the Curie point nearer. No such permittivity has a check against measurements. Of the checks against measurements that bear on such cells, r²SCAN+rVV10 passed 2 and missed 3, as the members' records say. It missed the check of changes with doping and alloying. A doped cell is one arrangement in one shape of cell, either of which can decide the sign of a change."}, {"for": ["Ca"], "about": "DFT in VASP at 0 K, in small ordered cells, from structures that the learned potential PET-MAD proposed. Each functional has its own relaxations. A ferroelectric cell's permittivity is that of one frozen domain. So a dopant or strain that makes it more polar can lower it here, and yet raise it at room temperature, by bringing the Curie point nearer. No such permittivity has a check against measurements. Of the checks against measurements that bear on such cells, r²SCAN+rVV10 passed 2 and missed 3, as the members' records say. It missed the check of changes with doping and alloying. A doped cell is one arrangement in one shape of cell, either of which can decide the sign of a change. Undoped CaTiO₃'s permittivity in r²SCAN+rVV10 is about 290 to 590 along its axes, against a measured 170 at room temperature (quoted by Železný and others)."}, {"for": ["Sr"], "about": "DFT in VASP at 0 K, in small ordered cells, from structures that the learned potential PET-MAD proposed. Each functional has its own relaxations. A ferroelectric cell's permittivity is that of one frozen domain. So a dopant or strain that makes it more polar can lower it here, and yet raise it at room temperature, by bringing the Curie point nearer. No such permittivity has a check against measurements. Of the checks against measurements that bear on such cells, r²SCAN+rVV10 passed 2 and missed 3, as the members' records say. It missed the check of changes with doping and alloying. A doped cell is one arrangement in one shape of cell, either of which can decide the sign of a change. Undoped SrTiO₃ is slightly ferroelectric here in r²SCAN+rVV10 and PBEsol, but not in the LDA, so a change that undoes this can raise its permittivity. The real crystal isn't polar even when cold, because of its ions' quantum motion, which is left out here."}], "members": [{"member": "Ba", "note": "As the cell repeats, its added Nd and Al atoms form endless sheets of sites under 4 Å apart. By formal charges, its ions' shifts give a polarisation in µC/cm² of 7.6 in r²SCAN+rVV10, 8.8 in PBEsol and 6.4 in the LDA. Its own record lists a doubt.", "r²SCAN+rVV10": 6.3, "PBEsol": 4.9, "LDA": 9.6}, {"member": "Ca", "note": "As the cell repeats, its added Nd and Al atoms form endless sheets of sites under 4 Å apart. By formal charges, its ions' shifts give a polarisation in µC/cm² of 5.9 in r²SCAN+rVV10, 6.5 in PBEsol and 5.2 in the LDA. Its own record lists a doubt.", "r²SCAN+rVV10": 17.8, "PBEsol": 16.8, "LDA": 19.7}, {"member": "Sr", "note": "As the cell repeats, its added Nd and Al atoms form endless sheets of sites under 4 Å apart. By formal charges, its ions' shifts give a polarisation in µC/cm² of 2.6 in r²SCAN+rVV10, 3 in PBEsol and 2.7 in the LDA. Its own record lists a doubt.", "r²SCAN+rVV10": 12.1, "PBEsol": 9.4, "LDA": 14.6}], "agreement": {"margin": 0.4, "all methods": {"on_each_member's_sign": {"agree": 3, "disagree": 0}, "on_each_pair's_order": {"agree": 3, "disagree": 0}}, "PBEsol against r²SCAN+rVV10": {"on_each_member's_sign": {"agree": 3, "disagree": 0}, "on_each_pair's_order": {"agree": 3, "disagree": 0}, "mean_difference": -1.7, "mean_absolute_difference_as_percent_of_the_mean_size": 14.1, "mean_absolute_difference_in_changes_between_members_as_percent_of_their_mean_size": 14.8}, "LDA against r²SCAN+rVV10": {"on_each_member's_sign": {"agree": 3, "disagree": 0}, "on_each_pair's_order": {"agree": 3, "disagree": 0}, "mean_difference": 2.57, "mean_absolute_difference_as_percent_of_the_mean_size": 21.3, "mean_absolute_difference_in_changes_between_members_as_percent_of_their_mean_size": 12.2}}}, {"quantity": "the permittivity between fields of ±1 MV/cm along the most polarisable axis", "methods_and_checks": ["DFT in VASP at 0 K, in small ordered cells, from structures that the learned potential PET-MAD proposed. Each functional has its own relaxations. Of the checks against measurements that bear on such cells, r²SCAN+rVV10 passed none and missed 1, as the members' records say. A doped cell is one arrangement in one shape of cell, either of which can decide the sign of a change."], "members": [{"member": "Ba", "note": "As the cell repeats, its added Nd and Al atoms form endless sheets of sites under 4 Å apart. Its own record lists a doubt.", "r²SCAN+rVV10": 164.0, "PBEsol": 131.0, "LDA": 107.0}, {"member": "Ca", "note": "As the cell repeats, its added Nd and Al atoms form endless sheets of sites under 4 Å apart. Its own record lists a doubt.", "r²SCAN+rVV10": 60.6, "PBEsol": 65.5, "LDA": 52.5}, {"member": "Sr", "note": "As the cell repeats, its added Nd and Al atoms form endless sheets of sites under 4 Å apart. Its own record lists a doubt.", "r²SCAN+rVV10": 95.1, "PBEsol": 110.0, "LDA": 83.8}], "agreement": {"margin": 3.2, "all methods": {"on_each_member's_sign": {"agree": 3, "disagree": 0}, "on_each_pair's_order": {"agree": 3, "disagree": 0}}, "PBEsol against r²SCAN+rVV10": {"on_each_member's_sign": {"agree": 3, "disagree": 0}, "on_each_pair's_order": {"agree": 3, "disagree": 0}, "mean_difference": -4.4, "mean_absolute_difference_as_percent_of_the_mean_size": 16.5, "mean_absolute_difference_in_changes_between_members_as_percent_of_their_mean_size": 46.3}, "LDA against r²SCAN+rVV10": {"on_each_member's_sign": {"agree": 3, "disagree": 0}, "on_each_pair's_order": {"agree": 3, "disagree": 0}, "mean_difference": -25.5, "mean_absolute_difference_as_percent_of_the_mean_size": 23.9, "mean_absolute_difference_in_changes_between_members_as_percent_of_their_mean_size": 47.3}}}, {"quantity": "the gap, in eV", "methods_and_checks": ["DFT in VASP at 0 K, in small ordered cells, from structures that the learned potential PET-MAD proposed. Each functional has its own relaxations, but for the hybrids and any G₀W₀, which are on the r²SCAN+rVV10 structures. Of the checks against measurements that bear on such cells, HSE06 passed 1 and missed none, as the members' records say. A doped cell is one arrangement in one shape of cell, either of which can decide the sign of a change."], "members": [{"member": "Ba", "note": "As the cell repeats, its added Nd and Al atoms form endless sheets of sites under 4 Å apart. Its own record lists a doubt.", "r²SCAN+rVV10": 2.18, "PBEsol": 1.87, "LDA": 1.79, "HSE06": 3.29, "dielectric-dependent hybrid": 3.35}, {"member": "Ca", "note": "As the cell repeats, its added Nd and Al atoms form endless sheets of sites under 4 Å apart. Its own record lists a doubt.", "r²SCAN+rVV10": 2.57, "PBEsol": 2.24, "LDA": 2.21, "HSE06": 3.74, "dielectric-dependent hybrid": 3.89}, {"member": "Sr", "note": "As the cell repeats, its added Nd and Al atoms form endless sheets of sites under 4 Å apart. Its own record lists a doubt.", "r²SCAN+rVV10": 2.38, "PBEsol": 2.04, "LDA": 2.04, "HSE06": 3.53, "dielectric-dependent hybrid": 3.65}], "agreement": {"margin": 0.02, "all methods": {"on_each_member's_sign": {"agree": 3, "disagree": 0}, "on_each_pair's_order": {"agree": 3, "disagree": 0}}, "PBEsol against r²SCAN+rVV10": {"on_each_member's_sign": {"agree": 3, "disagree": 0}, "on_each_pair's_order": {"agree": 3, "disagree": 0}, "mean_difference": -0.327, "mean_absolute_difference_as_percent_of_the_mean_size": 13.7, "mean_absolute_difference_in_changes_between_members_as_percent_of_their_mean_size": 7.7}, "LDA against r²SCAN+rVV10": {"on_each_member's_sign": {"agree": 3, "disagree": 0}, "on_each_pair's_order": {"agree": 3, "disagree": 0}, "mean_difference": -0.363, "mean_absolute_difference_as_percent_of_the_mean_size": 15.3, "mean_absolute_difference_in_changes_between_members_as_percent_of_their_mean_size": 12.8}, "HSE06 against r²SCAN+rVV10": {"on_each_member's_sign": {"agree": 3, "disagree": 0}, "on_each_pair's_order": {"agree": 3, "disagree": 0}, "mean_difference": 1.14, "mean_absolute_difference_as_percent_of_the_mean_size": 48.1, "mean_absolute_difference_in_changes_between_members_as_percent_of_their_mean_size": 15.4}, "dielectric-dependent hybrid against r²SCAN+rVV10": {"on_each_member's_sign": {"agree": 3, "disagree": 0}, "on_each_pair's_order": {"agree": 3, "disagree": 0}, "mean_difference": 1.25, "mean_absolute_difference_as_percent_of_the_mean_size": 52.7, "mean_absolute_difference_in_changes_between_members_as_percent_of_their_mean_size": 38.5}}}]}